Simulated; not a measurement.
{"formula": "Ni5AuAl6", "space_group": "Cmmm", "property": "orbital make-up of the electronic states", "method": {"name": "r²SCAN, with Löwdin's projections of the states", "program": "our DFT code", "known_error": "In our tests on 61 crystals, our DFT code and VASP agreed within 0.05 eV on a centre and 1 point on a share nine times in ten, but another choice of orbitals often changes a share by 10 to 60% of itself, and typically moves a centre by 0.1 eV, or by 0.3 for an early metal's d and 0.7 for a metal's p."}, "notes": ["Our DFT code projects the states on free atoms' orbitals, made orthogonal by Löwdin's method, and our own script averages over energy, so counts and shares are approximate.", "A shell's centre is the mean energy of the middle 80% of its filled states, over all its element's atoms, and its marks are the means around their 10% and 90% points. Its count includes its share of the bonds, so a formally empty shell has one too.", "Energies are from the Fermi level, and states are counted down to −12 eV, or −17 for Al 3p. A shell may have gaps between its marks, so its centre is a mean and needn't be a level. Weight in a distant band can pull a mark far out, and the centre too.", "Densities of states are of both spins, and are converged to about 5%, except beside narrow peaks and in dips. Those at the Fermi level are averaged over about 0.1 eV, so beside a steep edge they take in its tail.", "The rest of the states lies in shells that aren't named, such as most elements' outer s, or in no orbital, as between the atoms. Most metals' empty p shells aren't projected on, so their neighbours' counts and shares take in part of that weight.", "These states are calculated without spin–orbit coupling, which would split Au 5d."], "values": {"filled_shells": {"Ni 3d": {"electrons_per_atom": 9.0, "centre_eV": -2.31, "lower_mark_eV": -3.9, "upper_mark_eV": -1.0}, "Au 5d": {"electrons_per_atom": 9.5, "centre_eV": -6.7, "lower_mark_eV": -7.8, "upper_mark_eV": -4.1}, "Al 3p": {"electrons_per_atom": 2.4, "centre_eV": -4.69, "lower_mark_eV": -8.8, "upper_mark_eV": -1.2}}, "states_at_the_fermi_level_per_eV_per_atom": 0.34, "mean_states_per_eV_per_atom_in_ranges_from_the_fermi_level": {"−1.5 to 0 eV": 0.5, "−0.3 to 0 eV": 0.39, "0 to 0.3 eV": 0.31, "0 to 1.5 eV": 0.23}, "shares_at_the_fermi_level_percent": {"Ni 3d": 49, "Al 3p": 33, "Au 5d": 2, "the rest": 15}, "states_at_the_fermi_level_per_eV_per_atom_of_its_element": {"Ni 3d": 0.41, "Au 5d": 0.084, "Al 3p": 0.23}}, "structure": {"cell": {"a": 4.112, "b": 12.361, "c": 5.882}, "sites": [["Ni", "2a", 0, 0, 0], ["Ni", "4i", 0, 0.3366, 0], ["Ni", "4j", 0, 0.332, 0.5], ["Au", "2d", 0, 0, 0.5], ["Al", "4l", 0, 0.5, 0.2325], ["Al", "8n", 0, 0.1733, 0.2414]], "relaxed_in": "r²SCAN", "starting_structure": "a calculated one from the Alexandria database"}, "ground_state": {"method": "r²SCAN", "program": "our DFT code", "energy_above_hull_meV_per_atom": 47, "magnetic_order": "none"}, "notes_on_the_results": {"notes": ["Within 1.5 eV of the Fermi level the density of states, per eV and atom and averaged over about 0.1 eV, is highest (0.97) at −0.75 eV. It stays above half of that from −0.97 to −0.38 eV. Within 1.5 eV of the Fermi level it is lowest (0.17) at +1.10 eV.", "The remaining notes are on the crystal's structure and ground state.", "The crystal's relaxation began in space group P2/m with 12 atoms in the primitive cell, and ended within 0.03 Å of the higher symmetry of space group Cmmm."]}, "run_times": {"this_property": ["Our DFT code, r²SCAN single point with density of states (12 atoms, 486 k-points, 3,179-point k-mesh for the density of states): 38 s on 16 vCPUs (AMD EPYC)."]}}